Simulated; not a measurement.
{"formula": "KNa2O(OH)", "space_group": "I4mm", "property": "spin–orbit splittings at the band edges", "method": {"name": "r²SCAN with spin–orbit coupling", "program": "dft", "known_error": "In our tests on 11 semiconductors with no atom heavier than tellurium, r²SCAN's split-off energies were typically 5% under the measured ones (in Carrier and Wei, arXiv:cond-mat/0403409), while its gaps are usually too narrow, and its spin splittings have had only one test against measurement (Sakano et al., arXiv:1205.3005)."}, "notes": ["The bands, and so the gap, were made self-consistent with spin–orbit coupling, with no atom moved.", "Coordinates of k are in the reciprocal axes of the conventional cell.", "The remaining notes are on the crystal's structure and ground state.", "The gap in r²SCAN is typically 20 to 30% too narrow, by our tests."], "structure": {"cell": {"a": 3.901, "c": 10.448}, "sites": [["K", "2a", 0, 0, 0], ["Na", "4b", 0, 0.5, 0.2416], ["O", "2a", 0, 0, 0.364], ["O", "2a", 0, 0, 0.6302], ["H", "2a", 0, 0, 0.4601]], "relaxed_in": "r²SCAN", "starting_structure": "a calculated one, made by putting other elements into a structure from the Materials Project or the Crystallography Open Database and relaxing it with the learned potential PET-OMat"}, "values": {"r²SCAN_gap_without_the_coupling_eV": 2.96, "r²SCAN_gap_with_the_coupling_eV": 2.96, "valence_top_at": "zone-boundary point k = (0, 0, 1)", "conduction_bottom_at": "Γ", "valence_spin_splitting_meV": 0, "valence_spin_splitting_coefficient_α_eV_Å": "under 0.05", "conduction_spin_splitting_meV": 0, "conduction_spin_splitting_coefficient_α_eV_Å": "under 0.05"}, "ground_state": {"method": "r²SCAN", "program": "dft", "energy_above_hull_meV_per_atom": 41, "magnetic_order": "none"}, "notes_on_the_results": {"notes": ["Without the coupling, neither edge is a threefold level that lies clear of the other bands, so no split-off energy is given.", "Spins at the valence edge: the band's two branches lie within 1 meV of each other. Near the zone-boundary point k = (0, 0, 1) they have no splitting that is linear in k, or one with a coefficient under 0.05 eV Å.", "Spins at the conduction edge: the band's two branches lie within 1 meV of each other. Near Γ they have no splitting that is linear in k, or one with a coefficient under 0.05 eV Å."]}, "run_times": {"this_property": ["r²SCAN+SOC single point with band energies (6 atoms, 128 k-points, with a search for the band edges over many further k-points): 11 s on 16 vCPUs (Intel Xeon)."]}}